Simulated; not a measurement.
{"material": "amorphous Sn₇₂Hf₂₈ oxide", "family": "amorphous oxide semiconductors", "design": {"base": "Sn", "second": "Hf", "second_percent": 28, "third": null, "third_percent": 0, "fourth": null, "fourth_percent": 0}, "nominal_atomic_percent": {"Hf": 9.33, "O": 66.67, "Sn": 24.0}, "method": "The learned potential PET-MAD-S 1.6 cooled 6 melts of about 100 atoms (starting temperature 3800 to 4500 K) at 84 to 250 K/ps, with its pressure corrected to DFT's, to 45% of their starting temperature, and then to 300 K in a few ps. r²SCAN+rVV10 then relaxed each glass's atoms and volume at 0 K. Springs kept the hot anions from pairing. So fast a quench leaves more disorder than a real glass has, and the composition may really crystallise or unmix. VASP then calculated the cells in r²SCAN+rVV10 at one k-point, without spin. A cell counts as relaxed if no force is over 0.15 eV/Å. A learned potential proposes how the ions follow a strain or a field, and directions in which it slides are pinned. That can leave one cell's modulus a fifth too high. The moduli are Voigt's averages, an upper bound. Neighbours are counted within 1.32 times the cation's usual distance to its three nearest anions, and their means are over the cations. The mean bond length averages each kind of bond's median. The formation energy is from the elements' crystals and molecules, whose runs had their own cutoff and k-meshes, with no correction. The electrons' responses are plain r²SCAN's. ε∞ is from our DFT code, by perturbation theory on a 3×3×3 mesh, with the cells as VASP had relaxed them. The ions' part of κ is VASP's, with Born charges from a finite field at one k-point. The spectrum is VASP's, of independent electrons on a 3×3×3 mesh, with the empty bands raised by HSE06's shift. Tauc's line is fitted where α is 30,000 to 200,000 per cm, and no gap is given where it ends well below the cells' lowest transitions. The index is at 633 nm, from our DFT code's ε∞, with that spectrum's dispersion.", "check_against_measurements": {"summary": "Against measurements on dense films and bulk glasses of oxides and oxynitrides, this method's mean error, and its root-mean-square error in a change, were: density 1% low and 5% (45 cases); Young's modulus 18% low and 21% (29 cases); index 1% high and 3% (34 cases); dielectric constant κ 3% low and 37% (76 cases); Tauc gap 13% low and 23% (31 cases, and 1 with no value). Over amorphous materials of all sorts, they were 1% high and 2% for 50 bond lengths, and 1% high and 13% for 53 coordination numbers. No formation energy or thermal conductivity was compared. Those cases had ε∞ from VASP's finite field at one k-point, so the index and κ with our DFT code's ε∞ haven't been compared with measurements.", "properties": {"density": {"bar": "met", "least_change_taken_as_resolved": "12%"}, "Young's modulus": {"bar": "missed, with an error in a change of 21% (23% among films), against a bar of 11% and 64% for predicting no change", "least_change_taken_as_resolved": "26%"}, "refractive index": {"bar": "missed, with an error in a change of 4.1% among films, against a bar of 3.5% and 19% for predicting no change", "least_change_taken_as_resolved": "7%"}, "dielectric constant κ": {"bar": "missed, with an error in a change of 37% (45% among films), against a bar of 15% and 90% for predicting no change", "least_change_taken_as_resolved": "57%"}, "mean bond length": {"bar": "missed, with an error in a change of 2.7% among films, against a bar of 2% and 22% for predicting no change", "least_change_taken_as_resolved": "4%"}, "mean coordination number": {"bar": "missed, with an error in a change of 13% (15% among films), against a bar of 10% and 69% for predicting no change", "least_change_taken_as_resolved": "17%"}}}, "density_g_per_cm3": {"mean": 7.284, "standard_error": 0.053, "cells": 6}, "youngs_modulus_gpa": {"mean": 122.627, "standard_error": 3.142, "cells": 6}, "refractive_index": {"mean": 2.104, "standard_error": 0.01, "cells": 4}, "static_dielectric_constant": {"mean": 16.796, "standard_error": 0.777, "cells": 4}, "tauc_gap_ev": {"mean": 3.03, "standard_error": 0.08, "cells": 4}, "mean_coordination": {"mean": 6.02, "standard_error": 0.046, "cells": 6}, "mean_bond_length_angstrom": {"mean": 2.079, "standard_error": 0.002, "cells": 6}, "formation_energy_ev_per_atom": {"mean": -2.271, "standard_error": 0.015, "cells": 6}, "reuss_lower_bound_on_youngs_modulus_gpa": 104.232, "neighbours": {"Hf": {"O": {"number": 6.464, "median_distance_angstrom": 2.116}}, "O": {"Hf": {"number": 0.905, "median_distance_angstrom": 2.116}, "Sn": {"number": 2.105, "median_distance_angstrom": 2.063}}, "Sn": {"O": {"number": 5.847, "median_distance_angstrom": 2.063}}}, "spectrum": {"note": "Near and below the gap it includes the defect states that so fast a quench leaves.", "photon_energy_ev": [2.0, 2.5, 3.0, 3.5, 4.0, 4.5, 5.0, 5.5, 6.0], "epsilon_2": [0.0, 0.0, 0.006, 0.118, 0.42, 0.711, 1.065, 1.432, 1.86]}, "notes_on_the_results": {"remarks": ["1 of the 6 melts showed Bragg peaks at first, and ended amorphous only when cooled again, faster.", "HSE06's highest filled and lowest empty levels at Γ, which may be a defect's, lie 3.07, 2.95, 3.04, 2.75 eV apart in the cells. It puts the six levels on each side of the gap 1.12 eV further apart, on average, than r²SCAN does.", "Tauc's line is fitted to the cells' mean r²SCAN spectrum of independent electrons, raised by that much, where α is 30,000 to 200,000 cm⁻¹. α first reaches 10,000 cm⁻¹ at 3.55 eV and 100,000 cm⁻¹ at 4.85 eV.", "The cells' own indices are 2.133, 2.094, 2.099, 2.087, and those cells' mean density is 7.287 g/cm³."]}, "run_times": ["r²SCAN response to a field in our DFT code, 4 runs (99 to 102 atoms): 30 to 35 s each on one H100."]}